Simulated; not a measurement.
{"property": "core-level binding energies and their shifts (XPS)", "surface": "bare Si(100), with buckled dimers (p(2×2))", "species": "SiH2I2 (diiodosilane), adsorbed whole. 1 of its I is bonded to 1 Si of the surface.", "structure_from": "r²SCAN+rVV10 in our DFT code relaxed it, after a search with a learned potential. It's the lowest structure found in which the adsorbate stays whole, but the search also met a lower product of a reaction. In that functional it lies at -0.82 eV from the clean slab and the free adsorbate.", "series": ["Core levels after adsorption of the disubstituted silanes, SiH2X2, on bare Si(100), with buckled dimers (p(2×2)), changing the group X", "Core levels after adsorption of SiH2I2 on the bare (100) faces of group IV, changing the crystal", "Core levels after adsorption of SiH2I2 on Si(100), changing how the surface is ended"], "slab": "The slab was cut from the bulk crystal, with 7 atomic layers and an H-capped back. The lowest 2 layers and their H are held. Here its cell has 57 Si, 18 H and 2 I in all, on 1.18 nm², which makes 0.85 of the added species per nm². The p(2×2) buckling stands in for the real face's closely related c(4×2).", "definition": "A binding energy is the energy that takes one electron out of that atom's core shell, with the other electrons relaxed and the nuclei held, as in the main line of an X-ray photoelectron spectrum (XPS). It counts from the clean face's vacuum level, with the substrate's own lines held where they are on the clean face, as spectra are aligned in practice. A measured spectrum counts from the sample's Fermi level, and so lies several eV lower, so it's the distances between the lines here, the substrate's included, that compare with one. A shift is this line less the other, so that a positive one is a higher binding energy. Its initial-state part is the change in the depth of the shell's Kohn–Sham level without a hole, and its final-state part is the rest, which is negative where the hole is better screened. Satellites, multiplets and vibrations are left out.", "method": "Plane-wave PAW DFT in VASP 6.6.1, in r²SCAN, HSE06 and PBEsol, all on that one structure, with a cutoff of 450 eV, real-space projectors, Gaussian smearing of 0.05 eV, a shifted 2×2 mesh, and the Coulomb kernel cut off across the vacuum. The PAW files are Si_GW, H and I. Each energy is the difference of two self-consistent total energies, with and without the hole (ΔSCF). The hole is spherical and has no spin, and the rest of the core is frozen. The runs have no spin. The electron leaves the slab. Our own classical correction turns the thin slab, with a hole in every cell, into a thick solid with one hole. It treats the hole as a charge in a layered dielectric (after Komsa and Pasquarello, Phys. Rev. Lett. 110, 095505, 2013), whose permittivity is the slab's own answer to a field in r²SCAN. With a hole the bands' fillings are held, with few or no empty bands, so VASP's warnings of too few bands and of their order are expected. The energy is minimised until a step gains under 3 meV, or for at most 16 steps (twice, if those still gain over 30), in PBEsol from the ground state's orbitals, and then in each other functional from the last one's. That aims at the state which grows out of the ground state, though where the hole pulls an empty level down, electrons can drift into it. HSE06 took one point of that mesh, plus r²SCAN's change from there to the whole mesh. Charges are Bader's, from critic2, and count the hole's own. They're only a rough guide to a shift, since a hole makes its atom's basin swell, and the border between two atoms of one element moves easily. So a species' gain of Bader electrons overstates what the hole draws from the slab, most of all where its atom is bonded to the surface. A bond here is a distance within about 0.4 Å of the sum of two covalent radii.", "scale": "The calculation gives only differences, so each functional is made to match one measured line of each element, which no shift depends on: Si 2p3/2 at 107.1 eV in SiH4 gas (our estimate from the 107.3 eV that Ozaki et al., 2016 give for Si 2p, which we take for the doublet's centre); I 3d5/2 at 627.56 eV in HI gas (as given by Beach, 1985).", "known_errors": "Our lab check was on bare and ended faces of Si, Ge, diamond and SiC, small organic molecules on Si and Ge, and bare III–V faces. r²SCAN missed 31 measured shifts between two lines of one element in one sample by 0.12 eV on average, or 25% of their mean size (HSE06 by 0.12 eV and PBEsol by 0.14 eV), and by 0.6 at most, and had the right sign in 24 of the 25 of 0.2 eV or more. It missed 6 distances between lines of unlike elements by 0.17 eV on average, or 0.06% (HSE06 by 0.16 eV and PBEsol by 0.24 eV), and by 0.3 at most. In a change of those from one species or surface to another it missed by 0.23 eV, or 25% of the changes' mean size. That met our own marks. It had no case like this one, with such a species on this sort of substrate, so these values' errors may be larger. On the molecules by which we chose the PAW files, r²SCAN's shifts differed on average from those of all-electron PySCF, whose whole core relaxes, by 0.18 eV for Si (7%; 6 molecules; 0.11 eV in the final-state part alone) and 0.05 eV for I (1%; 3 molecules; 0.32 eV in the final-state part alone). In tests on a few insulators and semiconductors, a line moved by 0.03 eV on average and 0.16 at most with the holes twice as far apart, at the same coverage (21 holes, in PBEsol); by 0.03 eV on average and 0.10 at most with a thicker slab (9 holes, in PBEsol); by 0.01 eV on average and 0.08 at most with a finer k-mesh (15 holes, in PBEsol); by 0.03 eV on average and 0.13 at most with a cutoff of 600 eV and exact projectors (9 holes, in r²SCAN). No shift of a surface species from a free molecule was checked against measurements, and such a one also has the error of the face's vacuum level. The lines are for this coverage, and include the field of the species in the other cells. In three PBEsol tests outside metals, a quarter of the coverage moved a line by 0.14 to 0.37 eV, or 14 to 27% of the species' change to the vacuum level. A line also depends on its structure: bonds 0.02 Å shorter moved one molecule's Hf 4f by 0.22 eV.", "substrate": {"about": "Its own lines are of a hole on one atom near the clean slab's middle, which is only 4 Å under its outermost atoms, moved by their initial-state shifts to the mean of that element's atoms there.", "binding_energy_eV": {"Si 2p3/2": {"r²SCAN": 104.24, "HSE06": 104.29, "PBEsol": 104.34}}, "standard_deviation_of_those_atoms'_levels_in_r²SCAN_eV": {"Si": 0.17}, "electronic_permittivity_in_the_slab's_middle_in_r²SCAN": 12.6, "change_of_the_vacuum_level_from_the_clean_face's_in_r²SCAN_eV": -0.54}, "lines": [{"line": "Si 2p3/2", "atom": "Si1", "which_is": "Si in SiH2I2, bonded to 2 H and 2 I", "atoms_like_it_with_itself": 1, "bond_lengths_ang": {"H": [1.47, 1.48], "I": [2.43, 2.51]}, "height_over_the_clean_face's_outermost_heavy_atom_ang": 2.2, "doubt": "Its energy was slow to settle, probably as electrons drifted into a level that the hole pulls down. So every functional's value may include some or all of that transfer, and a measured line may be split, or lie higher. ", "binding_energy_eV": {"r²SCAN": 106.92, "HSE06": 107.03, "PBEsol": 106.73}, "shifts": [{"from": "the substrate's own line", "eV": {"r²SCAN": 2.67, "HSE06": 2.74, "PBEsol": 2.39}, "initial-state_part_in_r²SCAN_eV": 2.0, "final-state_part_in_r²SCAN_eV": 0.67}, {"from": "free SiH2I2's Si bonded to 2 H and 2 I", "eV": {"r²SCAN": -1.11, "HSE06": -1.04, "PBEsol": -1.24}, "initial-state_part_in_r²SCAN_eV": 0.87, "final-state_part_in_r²SCAN_eV": -1.98}], "in_r²SCAN": {"bader_charge_without_and_with_the_hole_e": [2.3, 0.96], "species'_gain_of_bader_electrons_with_the_hole": 0.39, "correction_for_the_hole's_images_already_included_eV": 2.78}}, {"line": "I 3d5/2", "atom": "I2", "which_is": "I in SiH2I2, bonded to Si, and to Si of the surface", "atoms_like_it_with_itself": 1, "bond_lengths_ang": {"Si": [2.51], "surface Si": [2.82]}, "height_over_the_clean_face's_outermost_heavy_atom_ang": 1.9, "binding_energy_eV": {"r²SCAN": 626.04, "HSE06": 626.03, "PBEsol": 625.89}, "shifts": [{"from": "free SiH2I2's I bonded to Si", "eV": {"r²SCAN": -0.6, "HSE06": -0.62, "PBEsol": -0.76}, "initial-state_part_in_r²SCAN_eV": 1.56, "final-state_part_in_r²SCAN_eV": -2.16}], "in_r²SCAN": {"bader_charge_without_and_with_the_hole_e": [-0.45, 0.07], "species'_gain_of_bader_electrons_with_the_hole": 0.31, "correction_for_the_hole's_images_already_included_eV": 2.74}}, {"line": "I 3d5/2", "atom": "I3", "which_is": "I in SiH2I2, bonded to Si", "atoms_like_it_with_itself": 1, "bond_lengths_ang": {"Si": [2.43]}, "height_over_the_clean_face's_outermost_heavy_atom_ang": 3.6, "binding_energy_eV": {"r²SCAN": 625.62, "HSE06": 625.63, "PBEsol": 625.49}, "shifts": [{"from": "free SiH2I2's I bonded to Si", "eV": {"r²SCAN": -1.02, "HSE06": -1.01, "PBEsol": -1.16}, "initial-state_part_in_r²SCAN_eV": 0.75, "final-state_part_in_r²SCAN_eV": -1.77}], "in_r²SCAN": {"bader_charge_without_and_with_the_hole_e": [-0.54, 0.1], "species'_gain_of_bader_electrons_with_the_hole": 0.33, "correction_for_the_hole's_images_already_included_eV": 2.98}}, {"line": "Si 2p3/2", "atom": "Si4", "which_is": "surface Si bonded to 3 Si, and to I of the species", "atoms_like_it_with_itself": 1, "bond_lengths_ang": {"Si": [2.35, 2.35, 2.41], "species I": [2.82]}, "height_over_the_clean_face's_outermost_heavy_atom_ang": -0.5, "binding_energy_eV": {"r²SCAN": 104.84, "HSE06": 105.0, "PBEsol": 104.88}, "shifts": [{"from": "the substrate's own line", "eV": {"r²SCAN": 0.6, "HSE06": 0.71, "PBEsol": 0.54}, "initial-state_part_in_r²SCAN_eV": 0.7, "final-state_part_in_r²SCAN_eV": -0.1}], "in_r²SCAN": {"bader_charge_without_and_with_the_hole_e": [-0.15, -0.95], "correction_for_the_hole's_images_already_included_eV": 2.43}}], "agreement_of_the_functionals": {"shifts_whose_sign_they_agree_on": 5, "shifts_whose_sign_they_disagree_on": 0, "their_mean_span": "0.20 eV, or 17% of the shifts' mean size"}, "clean_face's_top_atoms'_binding_energies_in_r²SCAN_eV": ["Si bonded to 3 Si, 0.0 Å deep: 103.74", "Si bonded to 4 Si, 1.5 Å deep: 104.27", "Si bonded to 3 Si, 0.7 Å deep: 104.46"], "structure": {"about": "In Å, with z along the outward normal. The atoms with lines are numbered, and the rest of the species and the slab's nearest atoms follow.", "cell_ang": [[10.872, 0.0, 0.0], [0.0, 10.872, 0.0], [0.0, 0.0, 23.0]], "atoms": ["Si1 0.00 0.00 0.00", "I2 0.71 2.40 -0.23", "I3 1.59 -1.14 1.45", "Si4 -0.27 3.31 -2.71", "H 0.06 -0.58 -1.35", "H -1.32 0.02 0.65", "Si -1.15 1.36 -3.67", "Si 1.69 4.20 -3.65", "Si -1.92 4.97 -2.10", "Si 1.87 9.48 -3.63", "Si -2.80 0.45 -2.22", "Si -2.36 2.70 -5.17", "Si 0.36 5.41 -5.16", "Si 1.05 7.42 -2.90", "Si -3.54 4.07 -3.62", "Si -1.01 6.60 -3.61", "Si 3.53 10.40 -2.19", "Si 0.36 -0.03 -4.88"]}, "run_times": ["the ground state of a slab in VASP, in PBEsol and then r²SCAN, with its answer to a field (77 atoms): 407 s on 16 vCPUs (AMD EPYC).", "the ground state of a slab in VASP, in PBEsol and then r²SCAN and then HSE06 (77 atoms): 386 s on 16 vCPUs (AMD EPYC).", "a core hole of a slab in VASP, in PBEsol and then r²SCAN, 4 runs (77 atoms): 217 to 304 s each on 16 vCPUs (AMD EPYC, Intel Xeon).", "a core hole of a slab in VASP, in PBEsol and then r²SCAN and then HSE06, 4 runs (77 atoms): 249 to 485 s each on 16 vCPUs (AMD EPYC)."]}